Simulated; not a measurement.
{"formula": "Bi7Sb5", "space_group": "Cm", "property": "electric field gradients and quadrupole couplings", "method": {"name": "r²SCAN+rVV10", "program": "dft", "known_error": "These runs use's own PAW data, which differ from the ground state's."}, "notes": ["Spin–orbit coupling is left out, which can move the gradients at and beside Bi and Sb. In our tests it moved some heavy elements' by next to nothing, and Bi's in Bi₂Se₃ by over half."], "caution": "The crystal's structure or ground state is in some doubt; see the notes after the results.", "structure": {"cell": {"a": 7.696, "b": 13.342, "c": 8.261, "beta": 108.13}, "sites": [["Bi", "2a", 0, 0, 0], ["Bi", "2a", 0.2364, 0, 0.7014], ["Bi", "2a", 0.5069, 0, 0.4967], ["Bi", "4b", 0.0039, 0.3323, 0.001], ["Bi", "4b", 0.4983, 0.3305, 0.4959], ["Sb", "2a", 0.7348, 0, 0.1992], ["Sb", "4b", 0.2354, 0.3332, 0.6967], ["Sb", "4b", 0.2364, 0.1655, 0.199]], "relaxed_in": "r²SCAN+rVV10", "starting_structure": "a guess, made by putting other elements into another crystal's structure, and relaxing or resizing it with learned potentials"}, "values": {"sites": {"Bi1": {"Vzz_1e21_V_per_m2": -6.74, "asymmetry": 0.33, "Vzz_axis": "along c", "isotope": "209Bi", "quadrupole_coupling_size_MHz": 68.8, "highest_NQR_line_MHz": 11.4}, "Bi2": {"Vzz_1e21_V_per_m2": -6.84, "asymmetry": 0.06, "Vzz_axis": "at 60° to its shortest bond (to Bi)", "isotope": "209Bi", "quadrupole_coupling_size_MHz": 69.8, "highest_NQR_line_MHz": 11.6}, "Bi3": {"Vzz_1e21_V_per_m2": -8.13, "asymmetry": 0.49, "Vzz_axis": "at 82° to its shortest bond (to Sb)", "isotope": "209Bi", "quadrupole_coupling_size_MHz": 83.0, "highest_NQR_line_MHz": 13.6}, "Bi4": {"Vzz_1e21_V_per_m2": -7.31, "asymmetry": 0.24, "Vzz_axis": "at 43° to its shortest bond (to Sb)", "isotope": "209Bi", "quadrupole_coupling_size_MHz": 74.6, "highest_NQR_line_MHz": 12.4}, "Bi5": {"Vzz_1e21_V_per_m2": -7.88, "asymmetry": 0.48, "Vzz_axis": "at 81° to its shortest bond (to Sb)", "isotope": "209Bi", "quadrupole_coupling_size_MHz": 80.4, "highest_NQR_line_MHz": 13.1}, "Sb1": {"Vzz_1e21_V_per_m2": -6.17, "asymmetry": 0.28, "isotope": "121Sb", "quadrupole_coupling_size_MHz": 81.0, "highest_NQR_line_MHz": 23.9}, "Sb2": {"Vzz_1e21_V_per_m2": -5.55, "asymmetry": 0.02, "isotope": "121Sb", "quadrupole_coupling_size_MHz": 72.8, "highest_NQR_line_MHz": 21.8}, "Sb3": {"Vzz_1e21_V_per_m2": -6.07, "asymmetry": 0.16, "isotope": "121Sb", "quadrupole_coupling_size_MHz": 79.6, "highest_NQR_line_MHz": 23.8}}}, "ground_state": {"method": "r²SCAN+rVV10", "program": "dft", "energy_above_hull_meV_per_atom": null, "magnetic_order": "none"}, "notes_on_the_results": {"notes": ["The gradients are for atoms at rest. Vzz is the tensor's principal value of largest size. A coupling is the size of eQVzz/h, for the isotope's tabulated quadrupole moment Q (Stone, IAEA, INDC(NDS)-0833, 2021, and for Bi arXiv:2503.19488). A site's number counts its element's sites in the structure's order.", "By Löwdin's projections in the DFT code, Bi3's p orbital along the axis of Vzz holds 1.03 electrons, and the two across it 0.98 each on average; Bi4's p orbital along the axis of Vzz holds 1.03 electrons, and the two across it 0.97 each on average; Bi5's p orbital along the axis of Vzz holds 1.03 electrons, and the two across it 0.98 each on average. These counts move charge from anions to cations, so they compare only between sites with like neighbours, and to about 0.03 electron. In our tests an imbalance of under 0.2 electron followed the gradient poorly.", "At Sb1, Sb2 and Sb3, a coarser mesh of k-points may change the gradient by up to a quarter, or by 0.04 × 10²¹ V/m² where it is small.", "The remaining notes are on the crystal's structure and ground state.", "The ground state's bands, in r²SCAN+rVV10, touch or overlap only slightly, and that functional can close a real gap.", "We don't give the energy above the hull, which is in doubt."]}, "run_times": {"this_property": ["r²SCAN+rVV10 single point with electric field gradients (12 atoms, 480 k-points): 47 s on 16 vCPUs (Intel Xeon).", "r²SCAN+rVV10 single point with electric field gradients on a coarser k-mesh as a check (12 atoms, 240 k-points): 2.0 min on 4 vCPUs (Intel Xeon).", "r²SCAN+rVV10 single point (12 atoms, 100 k-points): 24 s on 16 vCPUs (AMD EPYC).", "Together these used 27 vCPU-minutes."]}}